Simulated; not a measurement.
{"formula": "YIrAs", "space_group": "I4_1md", "property": "Mössbauer parameters", "of": {"nucleus": "193Ir"}, "method": {"name": "r²SCAN", "program": "dft", "known_error": "These runs use's own PAW data, which differ from the ground state's."}, "notes": ["Spin–orbit coupling is left out, which can move the gradients at and beside Ir. In our tests it moved some heavy elements' by next to nothing, and Bi's in Bi₂Se₃ by over half.", "The line was fitted to shifts from −2.26 to +0.26 mm/s, so one outside that range may be further off."], "values": {"sites": {"Ir": {"isomer_shift_mm_per_s": 0.32, "quadrupole_splitting_mm_per_s": 4.92, "Vzz_1e21_V_per_m2": 30.1, "asymmetry": 0.6, "Vzz_axis": "at right angles to c"}}}, "structure": {"cell": {"a": 3.995, "c": 15.093}, "sites": [["Y", "4a", 0, 0, 0], ["Ir", "4a", 0, 0, 0.4195], ["As", "4a", 0, 0, 0.5795]], "relaxed_in": "r²SCAN", "starting_structure": "a calculated one from the Alexandria database"}, "ground_state": {"method": "r²SCAN", "program": "dft", "energy_above_hull_meV_per_atom": 97, "magnetic_order": "none"}, "notes_on_the_results": {"notes": ["The parameters are for atoms at rest. Velocities are for the γ ray of 73 keV. The splitting has the sign of eQVzz, for the ground level's tabulated quadrupole moment Q of +751 mb (Stone, IAEA, INDC(NDS)-0833, 2021).", "By Löwdin's projections in the DFT code, Ir's d orbitals hold 8.21 electrons, and dxy + dx²−y² − (dxz + dyz)/2 − dz² is −0.23, with z along the axis of Vzz. These counts move charge from anions to cations, so they compare only between sites with like neighbours, and to about 0.03 electron. A positive imbalance makes Vzz more positive, but uneven p orbitals, which aren't counted, often outweigh it.", "The isomer shift is against Ir metal, from the density at the nucleus by a straight line that is fitted to the measured shifts of 7 sites. So few sites make the known error itself unsure, and five of them are complex ions, which we calculated in salts of our own choice."]}, "run_times": {"this_property": ["r²SCAN single point with electric field gradients (6 atoms, 3,456 k-points): 1.8 min on 4 vCPUs (Intel Xeon).", "r²SCAN single point with electric field gradients on a coarser k-mesh as a check (6 atoms, 1,728 k-points): 41 s on 4 vCPUs (Intel Xeon).", "r²SCAN single point (6 atoms, 800 k-points): 21 s on 4 vCPUs (AMD EPYC).", "Together these used 11 vCPU-minutes."]}}